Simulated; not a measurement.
{"formula": "CsZnGaBr4", "space_group": "P2_1/m", "property": "refractive index and optical absorption", "method": {"name": "r²SCAN+rVV10 by independent particles, moved to HSE06's gap, without excitons, local fields, phonons or spin–orbit coupling", "program": "dft", "known_error": "In our tests on 54 crystals with direct gaps over 1.2 eV, it missed the refractive index measured below the gap by 3% on average, while Abbe numbers were about a quarter too high, and absorption near the edge was often only half the measured."}, "notes": ["The onsets share the error of HSE06's gap. In our tests on 31 oxides and halides of Zn, Cd, Ga, In, Ge, Sn or Sb, HSE06's gap was nearly always narrower than the measured one, by 0.55 eV on average.", "Coordinates of k are in the reciprocal axes of the conventional cell.", "The remaining notes are on the crystal's structure and ground state.", "The gap of a halide in r²SCAN+rVV10 is typically 25 to 35% too narrow, by our tests."], "caution": "The crystal's structure or ground state is in some doubt; see the notes after the results.", "structure": {"cell": {"a": 6.336, "b": 7.485, "c": 10.572, "beta": 115.05}, "sites": [["Cs", "2e", 0.1864, 0.25, 0.4144], ["Zn", "2e", 0.6782, 0.25, 0.8004], ["Ga", "2e", 0.3493, 0.25, 1.013], ["Br", "2e", 0.8568, 0.25, 0.6425], ["Br", "2e", 0.9186, 0.25, 0.0471], ["Br", "4f", 0.5628, 0.0147, 0.2537]], "relaxed_in": "r²SCAN+rVV10", "starting_structure": "a calculated one from the Alexandria database"}, "values": {"refractive_index_at_long_wavelengths": 1.94, "electronic_permittivity": 3.77, "refractive_index_at_589_nm": 2.0, "refractive_index_at_589_nm_by_polarisation": {"along b": 1.97, "at 53° from c": 2.0, "at 28° from a": 2.04}, "birefringence_at_long_wavelengths": 0.055, "birefringence_at_589_nm": 0.067, "abbe_number": 20, "onset_of_direct_absorption_at_1_per_μm_eV": 4.02, "onset_above_band_gap_eV": 0.04, "onset_of_direct_absorption_at_10_per_μm_eV": 4.48, "direct_absorption_at_589_nm_per_μm": 0, "efficiency_of_an_ideal_solar_cell_0.5_μm_thick_by_direct_absorption_percent": 0.0}, "ground_state": {"method": "r²SCAN+rVV10", "program": "dft", "energy_above_hull_meV_per_atom": 53, "magnetic_order": "none"}, "notes_on_the_results": {"notes": ["Every transition is moved up by 0.52 eV, which makes the least direct gap 4.01 eV, as in HSE06. The band gap in HSE06 is 3.98 eV, and without phonons nothing is absorbed between the two.", "The transition across r²SCAN+rVV10's least direct gap, at a point near k = (0.49, 0.24, 0.01), is weak: its Kane energy 2|p|²/m is 0.99 eV, as a mean over polarisations. The first transition at that point whose mean Kane energy is 1 eV or more lies 0.56 eV higher.", "Some polarisation reaches 1 per μm at 4.01 eV, and at 4.57 eV all of them do, a spread of 0.56 eV. The first polarisation lies along a and the last perpendicular to the ab plane, 87° apart.", "Up to 11 eV, the mean ε₂, smoothed by 0.1 eV, has peaks of 4.8 at 6.1 eV and 4.4 at 8.3 eV.", "The remaining notes are on the crystal's structure and ground state.", "The crystal's relaxation moved far from the starting structure."]}, "run_times": {"this_property": ["HSE06 single point with band energies (14 atoms, 12 k-points, bands at 7 k-points): 29 s on 16 vCPUs (Intel Xeon).", "r²SCAN+rVV10 single point with independent-particle optics (14 atoms, 40 k-points, 141 bands, k·p interpolation between the k-points): 1.8 min on 4 vCPUs (Intel Xeon).", "r²SCAN+rVV10 single point with independent-particle optics (14 atoms, 40 k-points, 1 k-point for the optics, 33 empty bands): 51 s on 4 vCPUs (Intel Xeon).", "Together these used 18 vCPU-minutes."]}}